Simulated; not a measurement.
{"property": "how strain changes a point defect's energies", "host": "fluorite-type CoSi2", "formula": "CoSi2", "defect": "Sb on a site of Si", "symbol": "Sb_Si", "method": "Plane-wave PAW DFT, in a supercell of 96 sites with 6×6×6 k-points, Methfessel–Paxton smearing of 0.2 eV and the defect's own symmetry, at 0 K and without vibrations, dispersion or spin–orbit coupling. It started on that site and was rattled and relaxed, and no other site was searched. PBEsol relaxed the atoms to 0.005 eV/Å without strain, and to 0.01 at each strain of the series. r²SCAN and RPBE each moved the atoms again, without strain. Each method has its own lattice and elastic constants, and its cutoff's middle is 390 eV in PBEsol, 570 eV in r²SCAN and 390 eV in RPBE. Each relaxed cell was searched for lower electronic states of that symmetry. A strained one starts from the unstrained structure and magnetic order, so another form may come lower under strain. Dipoles come from the stress less the perfect supercell's, averaged over the defect's own symmetry.", "known_error": "On about 4×4×4 k-points the main method (PBEsol, or RPBE in Fe, Co and Ni) missed 63 measured volumes of solutes and vacancies in elemental metals by just over 25% of their mean size on average, with every clear sign right, which narrowly fails a mark that was set beforehand. It was worst in iron and for both vacancies that were checked, whose contractions came out about twice the measured ones. No compound was checked. The series' departures from straight lines depend on the k-mesh, and are unsure.", "definitions": "Strain and stress are positive in tension. The conventional cell's a lies along x and its b in the plane of x and y, and tensors are listed as xx, yy, zz, yz, xz and xy. The elastic dipole is minus the formation energy's slope in the strain, with the atoms' chemical potentials fixed. The relaxation volume is that energy's slope in the pressure, where 1 Å³ is 6.24 meV/GPa. It's the crystal's change of volume at a fixed number of sites. An atom's listed neighbours are only its nearest, and may leave out bonds that are over about a tenth longer. Under biaxial strain the crystal is a film on the named plane with a free face, and under uniaxial stress a bar along the named direction with free sides, both by linear elasticity.", "notes": [], "host_crystal": {"space_group": "Fm-3m", "a_b_c_Å": {"PBEsol": [5.312, 5.312, 5.312], "r²SCAN": [5.315, 5.315, 5.315], "RPBE": [5.391, 5.391, 5.391]}, "volume_per_atom_Å3": {"PBEsol": 12.49, "r²SCAN": 12.51, "RPBE": 13.05}, "bulk_modulus_GPa": {"PBEsol": 194, "r²SCAN": 197, "RPBE": 171}, "elastic_constants_in_PBEsol_GPa": {"C11": 263, "C12": 160, "C44": 96}}, "structure_in_PBEsol": {"point_group_within_0.04_Å": "-43m", "in_words": "One Sb has 4 Co at 2.40 Å, and lies on a site of Si, which in the perfect crystal has 4 neighbours at a mean 2.30 Å.", "nearest_atoms_Å": ["Sb 0.00 0.00 0.00", "Co -1.38 -1.38 -1.38", "Co -1.38 1.38 1.38", "Co 1.38 1.38 -1.38", "Co 1.38 -1.38 1.38"]}, "Bader_charges_and_volumes_in_PBEsol": "Sb +0.32 e and 17.5 Å³; the perfect host's Co -1.17 e and 13.5 Å³; the perfect host's Si +0.58 e and 12.0 Å³", "elastic_dipole_eV": {"PBEsol": [11.8, 11.8, 11.8, 0.0, 0.0, 0.0], "r²SCAN": [12.2, 12.2, 12.2, 0.0, 0.0, 0.0], "RPBE": [11.4, 11.4, 11.4, 0.0, 0.0, 0.0]}, "relaxation_volume_Å3": {"PBEsol": 9.7, "r²SCAN": 9.9, "RPBE": 10.7}, "slopes_of_the_formation_energy": {"meV_per_%_of_biaxial_strain": {"(0 0 1)": {"PBEsol": -92, "r²SCAN": -97, "RPBE": -85}}, "meV_per_%_of_strain_under_uniaxial_stress": {"[1 0 0]": {"PBEsol": -29, "r²SCAN": -30, "RPBE": -26}}}, "agreement_of_the_methods": "Each of the defect's volumes and slopes has 3 methods. Of the 3 that aren't close to zero, they agree on every sign, and their range is a median 12% of the largest size.", "series_in_PBEsol": {"hydrostatic_pressure": {"volume_change_%": [-1.5, 0.0, 1.5], "pressure_GPa": [3.02, 0.0, -2.81], "defect": {"change_in_formation_energy_meV": [180, 0, -174], "mean_distance_from_Sb_to_its_4_nearest_Co_Å": [2.385, 2.397, 2.41]}}, "biaxial_strain_on_(0 0 1)": {"strain_%": [-2.0, -1.0, 0.0, 1.0, 2.0], "stress_GPa": [-4.57, -2.27, 0.0, 2.28, 4.63], "volume_change_per_unit_strain": 0.78, "defect": {"change_in_formation_energy_meV": [212, 99, 0, -85, -160], "mean_distance_from_Sb_to_its_4_nearest_Co_Å": [2.385, 2.391, 2.397, 2.404, 2.411]}}, "uniaxial_stress_along_[1 0 0]": {"strain_%": [-1.0, 0.0, 1.0], "stress_GPa": [-1.47, 0.0, 1.36], "volume_change_per_unit_strain": 0.24, "defect": {"change_in_formation_energy_meV": [31, 0, -26], "mean_distance_from_Sb_to_its_4_nearest_Co_Å": [2.395, 2.397, 2.399]}}}, "run_times": ["PBEsol relaxation, in the DFT code (96 atoms): 33 s on 16 vCPUs (AMD EPYC).", "PBEsol relaxation and search for lower states of the perfect supercell, in the DFT code (96 atoms): 55 s on 16 vCPUs (AMD EPYC).", "PBEsol relaxation and search for lower states, in the DFT code (96 atoms): 291 s on 16 vCPUs (AMD EPYC).", "PBEsol relaxations and searches for lower states under strain of the perfect supercell, in the DFT code, 3 runs (96 atoms): 101 to 382 s each on 16 vCPUs (AMD EPYC).", "PBEsol relaxations and searches for lower states under strain, in the DFT code, 3 runs (96 atoms): 392 to 827 s each on 16 vCPUs (AMD EPYC).", "r²SCAN relaxation and search for lower states of the perfect supercell, in the DFT code (96 atoms): 144 s on 16 vCPUs (AMD EPYC).", "r²SCAN relaxation and search for lower states, in the DFT code (96 atoms): 808 s on 16 vCPUs (AMD EPYC).", "RPBE relaxation and search for lower states of the perfect supercell, in the DFT code (96 atoms): 84 s on 16 vCPUs (AMD EPYC).", "RPBE relaxation and search for lower states, in the DFT code (96 atoms): 239 s on 16 vCPUs (AMD EPYC)."]}